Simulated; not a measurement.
{"formula": "CrNb2Se6", "space_group": "P-1", "property": "magnetic moments under pressure", "method": {"name": "r²SCAN+rVV10, from cells of slightly less and more volume with the shape and atoms relaxed, at 0 K", "program": "dft", "known_error": "In our tests of r²SCAN on three strongly magnetic metals, the net moment's fall with pressure was within 12% of the measured one in two of them, but three times too small in YFe₂, and in 29 crystals whose d ln m/d ln V was 1 or more, another meta-GGA found no magnetic order in half, and typically differed by a factor of two in the rest."}, "notes": ["Its molecules, chains or layers are only weakly bound to one another, so the modulus, and any slope per GPa, is rough.", "The remaining notes are on the crystal's structure and ground state.", "Without a U, r²SCAN+rVV10 can turn an insulating sulfide or selenide with moments into a metal, as r²SCAN did GaV₄S₈ in our tests, though most such metals had no gap in HSE06 either.", "r²SCAN+rVV10 can give a metal moments that are too large, or that the real one lacks, and can choose the wrong order."], "caution": "The crystal's structure or ground state is in some doubt; see the notes after the results.", "values": {"log_moment_slope_with_log_volume": 0.26, "hydrostatic_bulk_modulus_GPa": 30.7}, "structure": {"cell": {"a": 7.051, "b": 7.553, "c": 8.291, "alpha": 108.38, "beta": 101.98, "gamma": 90.23}, "sites": [["Cr", "2i", 0.2467, 0.4962, 0.4964], ["Nb", "2i", 0.0784, 0.8085, 0.8063], ["Nb", "2i", 0.4116, 0.1461, 0.1579], ["Se", "2i", 0.0009, 0.7464, 0.4907], ["Se", "2i", 0.1615, 0.9147, 0.1637], ["Se", "2i", 0.1688, 0.4173, 0.1686], ["Se", "2i", 0.3299, 0.0897, 0.8285], ["Se", "2i", 0.3346, 0.5788, 0.8237], ["Se", "2i", 0.4982, 0.7308, 0.4987]], "relaxed_in": "r²SCAN+rVV10", "starting_structure": "a guess, made by putting other elements into a known structure and scaling its cell"}, "ground_state": {"method": "r²SCAN+rVV10", "program": "dft", "energy_above_hull_meV_per_atom": 39, "magnetic_order": "antiferromagnetic"}, "notes_on_the_results": {"notes": ["With 2% less and more volume (steps of 0.02 in ln V), and the shape and atoms relaxed, in the same magnetic order, the pressure changes by +0.67 and −0.56 GPa, which is a bulk modulus of 30.7 GPa. Each 1% of volume changes a by 0.18%, b by 0.46% and c by 0.48%, and the angles too.", "The integral of the spin density's size, which is 0.45 μB per atom, changes by −0.53% when squeezed and by +0.50% when stretched, so d ln m/d ln V is 0.26.", "The remaining notes are on the crystal's structure and ground state.", "The crystal's relaxation began in space group C2/m with 9 atoms in the primitive cell, and didn't keep that symmetry.", "Against the structure on which the magnetic orders were first compared, the lowest one's relaxation strains the crystal by up to 1.0% and shifts atoms by up to 0.23 Å."]}, "run_times": {"this_property": ["r²SCAN+rVV10 relaxation in a fixed cell, 11 runs (36 atoms, 120 k-points, spin-polarised): from 2.2 min (1 step) to 15 min (7 steps) on 16 vCPUs, summing to 78 min."]}}